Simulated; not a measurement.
{"series": "Exchange of hydroxide, oxide or water for C₂H₆O₂, to give M(IV) with 1 × ethylene glycol, at a net charge of −2", "what_changes": "the element M", "about": "These values are gathered from the members' own records, and the series may have further members that aren't given here. A pair of members is compared in the methods that have both. The methods disagree on it if two put it in opposite orders, each by more than any stated margin, and it's otherwise too close to tell if one is within that margin. Signs are counted likewise. A percentage is null where the mean size is within the margin. Agreement between methods doesn't show that they're right.", "quantities": [{"quantity": "log₁₀ K of exchange, with 12 outer waters", "methods_and_checks": ["Single points in def2-TZVPD and SMD water, with any CCSD(T) in a local approximation (DLPNO) and near its basis limit, on B3LYP-D4's structures and vibrations of the lowest forms that a learned potential proposed, at 25 °C. Any CCSD(T) has ωB97M-V's outer waters. All methods share their arrangements, which scatter by about 6 kJ/mol a solute, so small differences between members may be chance. We found too few measured constants of this sort to check it. As a rough guide, this is the check of our binding constants. Against 553 binding constants that were measured, or follow from measured constants, ωB97M-V's values with 12 outer waters were 2.5 powers of ten off on average (50% of their mean size), with a mean error of +1.8.", {"for": ["Ti"], "about": "The local approximation can err more for a metal's oxo ions than for other species. On seven such reactions it was within 0.04 eV of canonical CCSD(T) for four, and off by 1.0, 2.2 and 2.3 powers of ten for the rest, the last being for HMnO₄'s pKa with no outer waters, which it puts at −2.0 against the canonical −4.3 (about 50% off)."}], "members": [{"member": "Si", "note": "[SiO₂(OH)₂]²⁻ + C₂H₆O₂ ⇌ [SiO₂(C₂H₅O₂)(OH)]²⁻ + H₂O.", "ωB97M-V": 0.7, "PBE0-D3(BJ)": 0.9, "r²SCAN-D4": 0.4, "CCSD(T)": 0.5}, {"member": "Ti", "note": "[TiO(OH)₄]²⁻ + C₂H₆O₂ ⇌ [TiO(C₂H₄O₂)(OH)₂]²⁻ + 2 H₂O.", "ωB97M-V": 4.2, "PBE0-D3(BJ)": 6.1, "r²SCAN-D4": 6.2, "CCSD(T)": 5.0}, {"member": "Ge", "note": "[Ge(OH)₆]²⁻ + C₂H₆O₂ ⇌ [Ge(C₂H₄O₂)(OH)₄]²⁻ + 2 H₂O.", "ωB97M-V": 3.8, "PBE0-D3(BJ)": 4.5, "r²SCAN-D4": 3.3, "CCSD(T)": 4.6}, {"member": "Hf", "note": "[Hf(OH)₆]²⁻ + C₂H₆O₂ ⇌ [Hf(C₂H₅O₂)(OH)₅]²⁻ + H₂O. Its record lists a doubt.", "ωB97M-V": 1.3, "PBE0-D3(BJ)": 1.6, "r²SCAN-D4": 1.7, "CCSD(T)": 1.2}], "agreement": {"margin": 0.5, "all methods": {"on_each_member's_sign": {"agree": 3, "disagree": 0, "too_close_to_tell": 1}, "on_each_pair's_order": {"agree": 5, "disagree": 0, "too_close_to_tell": 1}}, "PBE0-D3(BJ) against ωB97M-V": {"on_each_member's_sign": {"agree": 4, "disagree": 0}, "on_each_pair's_order": {"agree": 5, "disagree": 0, "too_close_to_tell": 1}, "mean_difference": 0.775, "mean_absolute_difference_as_percent_of_the_mean_size": 31.0, "mean_absolute_difference_in_changes_between_members_as_percent_of_their_mean_size": 42.3}, "r²SCAN-D4 against ωB97M-V": {"on_each_member's_sign": {"agree": 3, "disagree": 0, "too_close_to_tell": 1}, "on_each_pair's_order": {"agree": 5, "disagree": 0, "too_close_to_tell": 1}, "mean_difference": 0.4, "mean_absolute_difference_as_percent_of_the_mean_size": 32.0, "mean_absolute_difference_in_changes_between_members_as_percent_of_their_mean_size": 63.1}, "CCSD(T) against ωB97M-V": {"on_each_member's_sign": {"agree": 3, "disagree": 0, "too_close_to_tell": 1}, "on_each_pair's_order": {"agree": 5, "disagree": 0, "too_close_to_tell": 1}, "mean_difference": 0.325, "mean_absolute_difference_as_percent_of_the_mean_size": 19.0, "mean_absolute_difference_in_changes_between_members_as_percent_of_their_mean_size": 30.0}}}, {"quantity": "log₁₀ K of exchange, with no outer waters", "methods_and_checks": ["Single points in def2-TZVPD and SMD water, with any CCSD(T) in a local approximation (DLPNO) and near its basis limit, on B3LYP-D4's structures and vibrations of the lowest forms that a learned potential proposed, at 25 °C. Each species' form was chosen by ωB97M-V, allowing for outer waters, and so needn't be its lowest without them, or in another method. We found too few measured constants of this sort to check it. As a rough guide, this is the check of our binding constants. Against 553 binding constants that were measured, or follow from measured constants, ωB97M-V's values with no outer waters were 9.3 powers of ten off on average (185% of their mean size), with a mean error of +9.3.", {"for": ["Ti"], "about": "The local approximation can err more for a metal's oxo ions than for other species. On seven such reactions it was within 0.04 eV of canonical CCSD(T) for four, and off by 1.0, 2.2 and 2.3 powers of ten for the rest, the last being for HMnO₄'s pKa with no outer waters, which it puts at −2.0 against the canonical −4.3 (about 50% off)."}], "members": [{"member": "Si", "note": "[SiO₂(OH)₂]²⁻ + C₂H₆O₂ ⇌ [SiO₂(C₂H₅O₂)(OH)]²⁻ + H₂O.", "ωB97M-V": 1.6, "PBE0-D3(BJ)": 2.2, "r²SCAN-D4": 2.7, "LC-ωPBE-D3(BJ)": 1.7, "CCSD(T)": 1.4}, {"member": "Ti", "note": "[TiO(OH)₄]²⁻ + C₂H₆O₂ ⇌ [TiO(C₂H₄O₂)(OH)₂]²⁻ + 2 H₂O.", "ωB97M-V": 2.1, "PBE0-D3(BJ)": 2.8, "r²SCAN-D4": 3.2, "LC-ωPBE-D3(BJ)": 2.6, "CCSD(T)": 3.0}, {"member": "Ge", "note": "[Ge(OH)₆]²⁻ + C₂H₆O₂ ⇌ [Ge(C₂H₄O₂)(OH)₄]²⁻ + 2 H₂O.", "ωB97M-V": 3.7, "PBE0-D3(BJ)": 3.7, "r²SCAN-D4": 3.8, "LC-ωPBE-D3(BJ)": 4.1, "CCSD(T)": 4.5}, {"member": "Hf", "note": "[Hf(OH)₆]²⁻ + C₂H₆O₂ ⇌ [Hf(C₂H₅O₂)(OH)₅]²⁻ + H₂O. Its record lists a doubt.", "ωB97M-V": 0.8, "PBE0-D3(BJ)": 1.4, "r²SCAN-D4": 1.6, "LC-ωPBE-D3(BJ)": 0.8, "CCSD(T)": 0.7}], "agreement": {"margin": 0.5, "all methods": {"on_each_member's_sign": {"agree": 4, "disagree": 0}, "on_each_pair's_order": {"agree": 5, "disagree": 0, "too_close_to_tell": 1}}, "PBE0-D3(BJ) against ωB97M-V": {"on_each_member's_sign": {"agree": 4, "disagree": 0}, "on_each_pair's_order": {"agree": 5, "disagree": 0, "too_close_to_tell": 1}, "mean_difference": 0.475, "mean_absolute_difference_as_percent_of_the_mean_size": 23.2, "mean_absolute_difference_in_changes_between_members_as_percent_of_their_mean_size": 22.8}, "r²SCAN-D4 against ωB97M-V": {"on_each_member's_sign": {"agree": 4, "disagree": 0}, "on_each_pair's_order": {"agree": 5, "disagree": 0, "too_close_to_tell": 1}, "mean_difference": 0.775, "mean_absolute_difference_as_percent_of_the_mean_size": 37.8, "mean_absolute_difference_in_changes_between_members_as_percent_of_their_mean_size": 35.9}, "LC-ωPBE-D3(BJ) against ωB97M-V": {"on_each_member's_sign": {"agree": 4, "disagree": 0}, "on_each_pair's_order": {"agree": 5, "disagree": 0, "too_close_to_tell": 1}, "mean_difference": 0.25, "mean_absolute_difference_as_percent_of_the_mean_size": 12.2, "mean_absolute_difference_in_changes_between_members_as_percent_of_their_mean_size": 19.6}, "CCSD(T) against ωB97M-V": {"on_each_member's_sign": {"agree": 4, "disagree": 0}, "on_each_pair's_order": {"agree": 5, "disagree": 0, "too_close_to_tell": 1}, "mean_difference": 0.35, "mean_absolute_difference_as_percent_of_the_mean_size": 24.4, "mean_absolute_difference_in_changes_between_members_as_percent_of_their_mean_size": 45.7}}}, {"quantity": "the product's shortest bond from the centre to that ligand, in Å", "methods_and_checks": ["B3LYP-D4 in C-PCM water, with no outer waters. Each species' form was chosen by ωB97M-V, allowing for outer waters, and so needn't be its lowest without them, or in another method."], "members": [{"member": "Si", "note": "In [SiO₂(C₂H₅O₂)(OH)]²⁻.", "B3LYP-D4": 1.711}, {"member": "Ti", "note": "In [TiO(C₂H₄O₂)(OH)₂]²⁻.", "B3LYP-D4": 1.992}, {"member": "Ge", "note": "In [Ge(C₂H₄O₂)(OH)₄]²⁻.", "B3LYP-D4": 1.932}, {"member": "Hf", "note": "In [Hf(C₂H₅O₂)(OH)₅]²⁻.", "B3LYP-D4": 2.048}]}]}